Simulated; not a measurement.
{"material": "amorphous Al₄₈Hf₃₃Ti₁₉ oxide", "nominal_atomic_percent": {"Al": 17.39, "Hf": 11.96, "O": 63.77, "Ti": 6.88}, "how_its_cells_were_made": "The learned potential PET-MAD-S 1.6 cooled 6 melts of about 101 atoms (starting temperature 3800 to 4500 K) at 84 to 99 K/ps, with its pressure corrected to DFT's, to 45% of their starting temperature, and then to 300 K in a few ps. VASP, in r²SCAN+rVV10 without spin, then relaxed each glass's atoms and volume at 0 K. Springs kept the hot anions from pairing. So fast a quench leaves more disorder than a real glass has, and the composition may really crystallise or unmix.", "cell": "Number 3 of 6. One cell's values scatter about the glass's.", "atoms_in_the_cell": {"Al": 16, "Hf": 12, "O": 62, "Ti": 7}, "structure": {"method": "A learned potential's quench, last relaxed in r²SCAN+rVV10 by our DFT code.", "cubic_cell_side_angstrom": 10.318, "positions_angstrom": {"Al": [[4.05, 7.4, 6.45], [0.1, 7.74, 9.68], [1.58, 8.04, 7.43], [10.16, 0.33, 0.73], [5.81, 8.99, 8.16], [9.26, 8.35, 5.68], [4.82, 6.06, 9.05], [2.9, 9.77, 9.05], [4.45, 4.78, 4.69], [8.5, 6.63, 3.57], [5.68, 2.62, 6.4], [9.33, 4.46, 5.5], [9.2, 6.04, 8.01], [0.92, 0.33, 6.26], [8.02, 9.48, 10.3], [1.86, 9.91, 3.31]], "Hf": [[7.2, 3.89, 9.13], [4.37, 1.92, 3.03], [1.42, 6.35, 4.14], [10.0, 4.98, 1.09], [2.59, 7.34, 1.33], [0.38, 2.19, 3.51], [8.13, 0.74, 7.29], [7.06, 6.59, 0.59], [6.82, 6.05, 6.15], [2.04, 2.33, 0.75], [0.04, 2.88, 8.62], [7.86, 2.39, 1.69]], "O": [[0.36, 5.12, 2.99], [8.42, 0.75, 0.67], [6.48, 2.39, 0.19], [5.82, 6.18, 2.17], [9.89, 2.92, 1.78], [8.4, 9.92, 5.58], [1.13, 0.48, 1.9], [4.68, 3.96, 3.17], [4.48, 8.3, 2.31], [7.25, 1.91, 5.89], [1.79, 8.18, 3.09], [8.84, 1.13, 3.23], [7.54, 9.61, 8.6], [3.22, 8.98, 0.32], [6.41, 5.5, 8.15], [3.99, 3.05, 0.79], [1.26, 8.99, 8.96], [6.13, 9.9, 3.9], [0.5, 1.45, 9.91], [0.87, 0.46, 4.51], [4.92, 6.45, 4.97], [3.4, 0.3, 3.76], [0.43, 5.47, 5.79], [2.6, 0.46, 6.73], [2.31, 2.56, 2.78], [1.2, 3.92, 0.01], [9.99, 2.95, 5.08], [5.72, 5.0, 10.3], [6.5, 2.08, 3.14], [4.58, 1.95, 5.18], [3.71, 5.87, 7.63], [5.68, 4.26, 5.85], [4.17, 8.71, 5.15], [10.11, 1.21, 7.25], [6.9, 8.69, 1.05], [1.52, 3.64, 7.55], [9.36, 4.59, 9.21], [3.41, 8.55, 7.79], [5.57, 0.06, 6.86], [8.68, 7.0, 9.51], [8.64, 6.53, 1.85], [0.6, 6.68, 8.17], [5.57, 7.65, 9.58], [4.85, 0.69, 1.4], [5.79, 7.68, 6.95], [8.1, 5.2, 4.51], [9.88, 7.48, 4.27], [9.68, 9.04, 0.33], [3.01, 1.21, 9.59], [2.27, 7.13, 6.0], [5.53, 2.65, 8.2], [2.76, 4.71, 5.16], [3.05, 5.9, 2.68], [0.83, 6.72, 0.62], [3.59, 6.05, 0.16], [8.42, 4.65, 7.01], [8.52, 7.17, 6.75], [5.08, 10.19, 9.37], [0.41, 8.97, 6.46], [7.96, 4.33, 0.84], [8.32, 2.29, 8.56], [7.19, 7.55, 4.35]], "Ti": [[4.51, 5.03, 1.59], [2.06, 5.16, 6.81], [5.47, 8.11, 3.89], [5.04, 9.28, 0.85], [4.1, 0.17, 5.73], [7.41, 0.78, 4.31], [4.88, 1.77, 9.83]]}}, "density": {"method": "The volume that VASP's r²SCAN+rVV10 gave after the learned potential's quench.", "known_error": "It was 4% from the measured density (root mean square) in 45 oxide glasses and dense films.", "g_per_cm3": 5.9}, "thermal_conductivity": {"method": "Calculated by the harmonic theory of Allen and Feldman, in r²SCAN+rVV10 without spin, by our plane-wave PAW DFT code. That relaxed the cell's atoms again at its volume, to 0.003 eV/Å, and found its force constants by perturbation theory, at 500 eV and Γ. They were interpolated to 4×4×4 wavevectors, with the long-ranged forces of the Born charges. A mode's diffusivity sums its couplings to the others by the heat flux, and we gave that sum's delta function a Gaussian's standard deviation of 1.4 meV, which is four spacings of the lower half of the modes. The modes have Bose–Einstein statistics, and the structure is frozen at every temperature. Anharmonicity, the long free paths of sound waves, any electrons' heat and a film's interfaces are left out.", "known_error": "It usually reads low, and it failed its check on films. For about 55 bulk oxide glasses at room temperature, it gave a median 0.8 of the measured value, and 0.65 to 1.1 for eight in ten. About a quarter of those were measured as diffusivities, which we multiplied by our own heat capacities. For 19 oxide and nitride films the median was 0.8 too, but that range was 0.5 to 1.6, and it predicted the changes between one laboratory's films no better than assuming none. In–Zn and In–Ga–Zn oxides read 0.45 to 0.75, and no oxide of Hf or Zr could be checked. Other temperatures are nearly unchecked, and the cold values can be much lower still, as Si₃N₄'s was at 100 K.", "at_300_k_w_per_m_k": 0.978, "along_x_y_and_z_at_300_k_w_per_m_k": [1.01, 0.937, 0.982], "by_temperature_w_per_m_k": {"100 K": 0.402, "150 K": 0.603, "200 K": 0.764, "250 K": 0.887, "300 K": 0.978, "400 K": 1.1, "500 K": 1.16, "600 K": 1.21}}, "dielectric_response": {"method": "Perturbation theory in r²SCAN+rVV10 by our DFT code, on a shifted 2×2×2 mesh, with the ions' part from the harmonic modes at Γ. One soft mode can dominate that part in a cell.", "known_error": "These weren't themselves checked against measurements. In 356 oxide cells both constants were a median 2% above those of a method in VASP, whose static constant erred by about 25% against measured oxides. That one was 1.6 to 1.8 times too high for five of nine films with much La or Zr, and only 0.4 to 0.6 of the four highest measured constants, those of Nb₂O₅, SrTa₂O₆, LaLuO₃ and a bismuth borate.", "electronic_dielectric_constant": 3.95, "static_dielectric_constant": 15.4, "mean_born_charges_e": {"Al": 3.05, "Hf": 4.84, "O": -2.24, "Ti": 4.58}}, "run_times": ["r²SCAN+rVV10 relaxation, perturbation theory with a field and Allen–Feldman sums in our DFT code (97 atoms): 497 s on 16 vCPUs (AMD EPYC)."]}